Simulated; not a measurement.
{"what": "One Ar atom of 50 eV hits bare TiN(100), after adding 8.4 Cl per nm², along the normal, as an ion from a plasma would", "aimed_at": "point 1 of an evenly scattered sequence", "series": "Other records change one of the energy, the projectile, the angle, the aim and the surface.", "method": "Born–Oppenheimer dynamics on r²SCAN forces from plane-wave PAW DFT in VASP, at a cutoff of 400 eV, with the PAW files Ti_sv_GW, N_GW_new, Cl_h and Ar_GW, the Γ point, Gaussian smearing of 0.2 eV and no dipole correction. Our script moved the atoms by velocity Verlet, with a varying time step. The slab was relaxed in r²SCAN, to forces of 0.04 eV/Å, and starts at rest, with no thermal or zero-point motion. The Ar arrives as a neutral atom with 50 eV far from the surface, and stands for an ion that has been neutralised on its way in. The atoms at the slab's back are on weak springs, with friction and a mass of at least 16 daltons, so that they take up the shock as a deep solid would. Atoms over 6.3 Å to the side of the first contact have a weaker friction, which takes up what would have spread sideways, unless the projectile has touched them or they're off their sites. Spin-polarised states are tried as atoms come loose, but only for H and for those with two or more unpaired electrons when free, and not always for fast ones, which can be taken out from 1 Å beyond a bond's length. If a trial's state is lower, and the atom or group that gains the moment is loose, that gets the difference back as motion, having been pulled back by too high a state. Otherwise the difference is lost. Whatever comes clear of the slab is taken out of the cell, and its energy is corrected for the rest of its way by calculating it and the slab apart. The run ends 60 fs after the last atom had 1 eV or was on its way out, or at a limit of time or steps. It goes on for up to 510 fs after the hardest collision while a halogen, or a projectile heavier than He, is driven in and most of the energy is potential, since it may then rebound. If a bond has changed, an atom other than H is over 2 Å from its place, or the slab has gained or lost an atom, it's then relaxed with its back held, which is a sudden quench.", "surface": "The slab was cut from the bulk crystal, with 4 atomic layers. The lowest 2 are held at the bulk's places. The modified layer is the lowest of 6,314 structures that a search on learned potentials tried, of which r²SCAN+rVV10 in our DFT code relaxed and ranked the best. It needn't be the form that a plasma leaves. For this impact it was repeated sideways, to 3.5 times the area. The cell is Ti₁₁₂Cl₂₁N₁₁₂, over 250 Å², and 8.7 Å thick. Here only 56 atoms count as its back, and the rest are free. Before the impact, as judged by distance, 21 of the cell's 21 Cl atoms are already bonded to the host.", "known_errors": "This is one trajectory, and no yield or mean. The first collision changes smoothly with the aim and the energy, but what leaves and what damage stays can change wholly with a shift of a few tenths of an Å, as a real surface's vibrations would bring. The surface is undamaged, where one under a plasma is soon disordered. The electrons stay in their ground state, so an ion's neutralisation energy and any heating of the electrons are left out. Along the part of its path that lies no more than 1 Å outside the slab, Lindhard and Scharff's formula puts the projectile's loss to them at 3.9 eV (8% of its energy), which is only a rough guide for so slow an atom. The usual cells' sizes and frictions were tested with the learned potential NEP89 and a ZBL repulsion, on 780 impacts of Ar at 25 to 75 eV on 13 surfaces, against cells of about 800 to 1,500 atoms, which for the amorphous ones were wider but no deeper. The projectile's fate was the same in 97%, and the energy that it kept differed by a mean 0.4% of the impact's. Where either cell lost an atom off its top, both lost as many in about 70%. The counts of broken bonds differed by 28% of their mean. This sort of impact hasn't been checked against measurements.", "depths": "Depths count down from the host's top, which is the highest atom of its own elements in the slab at rest, outside any loose molecule, and are negative above that. Bonds are judged by distance.", "first_atoms_near_the_line_of_flight_in_r²SCAN": [{"atom": "Cl", "depth_Å": -2.17, "off_the_line_by_Å": 1.36, "bonded_to": "1 Ti", "its_shortest_bond_Å": 2.23, "Bader_charge_e": -0.53}, {"atom": "N", "depth_Å": 0.27, "off_the_line_by_Å": 1.01, "bonded_to": "5 Ti", "its_shortest_bond_Å": 2.06, "Bader_charge_e": -1.65}, {"atom": "Ti", "depth_Å": 0.03, "off_the_line_by_Å": 1.48, "bonded_to": "1 Cl and 5 N", "its_shortest_bond_Å": 2.08, "Bader_charge_e": 1.99}, {"atom": "Ti", "depth_Å": 0.34, "off_the_line_by_Å": 1.63, "bonded_to": "5 N", "its_shortest_bond_Å": 1.96, "Bader_charge_e": 1.89}], "outcome_in_r²SCAN": "The Ar is reflected, and keeps 4.75 eV (9.5% of its energy). Nothing else leaves within 307 fs. Once relaxed, atoms of the slab that have moved by over 1 Å: 3 Cl (the deepest began 2.2 Å above the host's top). The furthest move is 2.50 Å. Bonds between its remaining atoms that are broken: 3 Ti–Cl. New ones: 3 Ti–Cl (2.22 to 2.24 Å).", "the_trajectory_in_r²SCAN": {"fs": 307, "steps": 151, "the_projectile's_greatest_depth_Å": -0.01, "its_closest_approaches_Å": {"Cl": 1.71, "N": 1.64, "Ti": 1.58}, "what_came_clear": [{"what": "Ar", "through": "the top", "clear_after_fs": 245, "kinetic_energy_far_away_eV": 4.75, "degrees_from_the_normal": 4, "turned_by_degrees": 176, "cost_of_the_rest_of_its_way_when_taken_out_eV": 0.03}], "greatest_kinetic_energy_of_one_of_the_slab's_atoms_eV": {"Ti": {"in_the_trajectory": 10.49, "from_a_head-on_collision_of_two_free_atoms": 49.59}, "N": {"in_the_trajectory": 4.89, "from_a_head-on_collision_of_two_free_atoms": 38.44}, "Cl": {"in_the_trajectory": 7.58, "from_a_head-on_collision_of_two_free_atoms": 49.82}}, "where_the_energy_is_at_the_end_eV": {"the_motion_of_all_that_left": 4.75, "the_motion_of_all_that_stayed": 13.2, "potential_energy": 14.05, "taken_up_by_friction": 17.82, "lost_by_the_total's_error": 0.18}, "some_steps": {"columns": ["fs", "the projectile's depth, Å", "its kinetic energy, eV", "its nearest atom, Å", "the slab's kinetic energy, eV", "the potential energy, eV"], "rows": [[0.8, -5.57, 50.03, "Cl 3.67", 0.0, -0.03], [5.0, -4.92, 49.93, "Cl 3.07", 0.0, 0.05], [9.2, -4.27, 49.22, "Cl 2.51", 0.01, 0.75], [13.5, -3.62, 46.0, "Cl 2.02", 0.14, 3.82], [17.9, -2.98, 40.03, "Cl 1.73", 1.41, 8.57], [22.7, -2.35, 37.02, "Cl 1.81", 4.7, 8.27], [27.6, -1.74, 36.43, "N 2.17", 7.4, 6.12], [32.6, -1.16, 30.42, "N 1.73", 8.91, 10.65], [39.0, -0.57, 14.34, "Ti 1.59", 14.2, 21.5], [50.9, -0.14, 2.52, "Ti 1.80", 22.19, 25.31], [143.4, -0.94, 2.45, "N 2.40", 16.96, 24.94], [198.8, -3.25, 4.58, "Cl 2.57", 16.0, 19.3], [239.7, -5.2, 4.78, "Cl 3.94", 14.4, 17.35], [281.3, null, null, null, 15.17, 13.56]]}}, "the_hardest_collision": {"about": "The step with the greatest force on the projectile, before anything had left. Its potential energy counts from the slab at rest and the projectile far away, and is a single point in each method on r²SCAN's structures. ", "fs": 39.0, "depth_Å": -0.57, "nearest_atom": "Ti", "distance_Å": 1.59, "r²SCAN_force_eV_per_Å": 38.4, "the_projectile's_kinetic_energy_eV": 14.34, "potential_energy_eV": {"r²SCAN": 21.49, "r²SCAN+rVV10": 21.2, "PBEsol": 19.93, "RPBE": 22.24}, "the_methods'_spread": "2.31 eV, which is 5% of the impact's energy"}, "afterwards": {"about": "The slab was relaxed in r²SCAN to forces of 0.06 eV/Å, which can leave a few tenths of an eV of strain. The lasting energy is that of this slab, and of each atom or group that was taken out, relaxed and at rest, over the untouched slab's and the free projectile's. The other methods' are single points on r²SCAN's structures. One k-point couples the damage to its periodic images, so each method's value includes -0.01 eV, by which a shifted 2×2 mesh changes r²SCAN's on the same structures.", "lasting_energy_eV (negative is downhill)": {"r²SCAN": 0.89, "r²SCAN+rVV10": 0.86, "PBEsol": 0.75, "RPBE": 0.99}, "methods_on_its_sign": "they agree", "starting_places_with_no_like_atom_within_1_Å": "3 Cl", "the_furthest_moves_of_over_1_Å": ["Cl from -1.34 0.23 2.17 to -3.53 -0.99 2.15", "Cl from 2.88 0.23 2.17 to 4.68 -1.09 2.13", "Cl from -5.57 0.23 2.17 to -7.36 -1.08 2.16"]}, "starting_structure": {"about": "36 atoms at and beneath the first contact, relaxed in r²SCAN. All places are in Cartesian Å, with x and y from the aim, and z from the host's top. The line of flight crosses x = y = 0 at z = 4.19.", "cell": [[12.673, 8.449, 0.0], [-4.224, 16.897, 0.0], [0.0, 0.0, 22.7]], "atoms": ["Cl 0.76 2.78 2.20", "Cl -1.34 0.23 2.17", "Cl 2.88 0.23 2.17", "Cl -1.35 -3.12 2.17", "Cl 2.88 -3.13 2.17", "Ti 0.76 2.78 0.00", "Ti -3.46 2.78 0.00", "Ti -1.35 0.61 -0.03", "Ti 2.88 0.61 -0.03", "Ti -1.35 -3.50 -0.03", "Ti 2.88 -3.50 -0.03", "N -1.35 2.78 -0.25", "N 2.88 2.78 -0.25", "N 0.76 0.66 -0.27", "N -3.46 0.66 -0.27", "N 0.76 -3.55 -0.27", "Ti 0.76 -1.44 -0.34", "Ti -3.46 -1.44 -0.34", "N -1.35 -1.44 -0.34", "N 2.88 -1.44 -0.34", "N 0.76 2.78 -2.27", "N -1.35 0.67 -2.28", "N 2.88 0.67 -2.28", "N -1.35 -3.56 -2.28", "Ti -1.35 2.78 -2.29", "Ti 2.88 2.78 -2.29", "N 0.76 -1.44 -2.30", "N -3.46 -1.44 -2.30", "Ti 0.77 0.72 -2.33", "Ti -3.46 0.72 -2.33", "Ti 0.76 -3.61 -2.33", "Ti -1.35 -1.44 -2.37", "Ti 2.88 -1.44 -2.37", "Ti 0.76 -1.44 -4.39", "Ti -1.35 0.67 -4.43", "N 0.77 0.67 -4.48"]}, "run_times": ["r²SCAN relaxation in VASP (245 atoms): 11,644 s on 60 vCPUs (Intel Xeon).", "single points of a free atom or molecule in VASP, in several spin states (r²SCAN) (1 atoms): 32 s on 16 vCPUs (AMD EPYC).", "a leg of a r²SCAN trajectory in VASP, 7 runs (246 atoms): 12,320 to 23,055 s each on 60 vCPUs (AMD EPYC).", "r²SCAN relaxation in VASP, after an impact (245 atoms): 10,418 s on 60 vCPUs (AMD EPYC).", "single points in VASP (r²SCAN, r²SCAN+rVV10, PBEsol, RPBE), 3 runs (245 to 246 atoms): 2,732 to 3,753 s each on 60 vCPUs (AMD EPYC, Intel Xeon).", "single points of a free atom or molecule in VASP, in several spin states (r²SCAN, r²SCAN+rVV10, PBEsol, RPBE) (1 atoms): 54 s on 16 vCPUs (AMD EPYC).", "single point in VASP (r²SCAN), 2 runs (245 atoms): 4,856 to 5,178 s each on 60 vCPUs (AMD EPYC, Intel Xeon).", "r²SCAN single point in VASP, with Bader's charges by critic2 (245 atoms): 2,242 s on 60 vCPUs (Intel Xeon)."]}